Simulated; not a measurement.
{"formula": "ZrTiAuN", "space_group": "Cmcm", "property": "plasma frequency and Fermi velocity", "method": {"name": "r²SCAN", "program": "The DFT code and BoltzTraP2 26.3.1", "known_error": "In our tests on 28 metals, its plasma frequencies missed the measured ones by 13% in the median and were mostly too high, most of all in the magnets Fe and FeSn, at 1.7 and 2.6 times the measured."}, "notes": ["BoltzTraP2 interpolated the bands from 2070 irreducible k-points. The sums over the Fermi surface are at 300 K, without spin–orbit coupling. The plasma frequency is Drude's, unscreened. All electrons are taken to have one mean free path λ, which isn't calculated. Correlations that make electrons heavier are left out."], "values": {"plasma_frequency_eV": 3.02, "rms_fermi_velocity_1e5_m_per_s": 4.03, "resistivity_times_mean_free_path_1e-16_ohm_m2": 24.3, "lowest_plasma_frequency_eV": 2.45, "highest_plasma_frequency_eV": 3.66, "resistivity_times_mean_free_path_along_best_axis_1e-16_ohm_m2": 17.7, "resistivity_times_mean_free_path_along_worst_axis_1e-16_ohm_m2": 35.7}, "structure": {"cell": {"a": 3.153, "b": 17.198, "c": 4.313}, "sites": [["Zr", "4c", 0, 0.1119, 0.25], ["Ti", "4c", 0, 0.2832, 0.25], ["Au", "4c", 0, 0.4505, 0.25], ["N", "4c", 0, 0.7041, 0.25]], "relaxed_in": "r²SCAN", "starting_structure": "a calculated one from the Open Quantum Materials Database"}, "ground_state": {"method": "r²SCAN", "program": "dft", "energy_above_hull_meV_per_atom": 0, "magnetic_order": "none"}, "notes_on_the_results": {"notes": ["The plasma frequency is 3.66 eV along a, 2.80 along c and 2.45 along b, with a root mean square of 3.02. On their own k-mesh, these sums have 0.31 states per eV and atom at the Fermi level.", "The resistivity times λ is 17.7 × 10⁻¹⁶ Ω m² along a, 25.6 along c and 35.7 along b, with a harmonic mean of 24.3."]}, "run_times": {"this_property": ["r²SCAN single point with band energies (8 atoms, 400 k-points, bands at 125 k-points): 19 s on 4 vCPUs (AMD EPYC).", "r²SCAN single point with band energies, 6 runs (8 atoms, 400 k-points): from 10 s (bands at 307 k-points) to 27 s (bands at 2,070 k-points) on 16 vCPUs (AMD EPYC), summing to 91 s.", "BoltzTraP2, band interpolation and Boltzmann transport, 4 runs (8 atoms, 4 bands): from 4 s (125 irreducible k-points) to 20 s (2,070 irreducible k-points) on 4 vCPUs (Intel Xeon), summing to 33 s.", "Together these used 28 vCPU-minutes."]}}